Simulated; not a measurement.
{"formula": "SrMnGe2S6", "space_group": "C2/c", "property": "relaxed structure and formation energy", "method": {"name": "r²SCAN+rVV10", "program": "dft"}, "notes": ["A learned potential took the relaxation's first steps, and DFT finished it. No distortion of lower symmetry was looked for, except any that an order of spins or orbitals brings, so the crystal may be unstable against one.", "The hull is built from a list of measured and predicted phases of these elements, in the same method. Most of those were relaxed by a learned potential and then loosely by DFT, which in a few left the potential's cell as it was.", "In our tests the cohesive energies of 22 transition metals missed by 0.4 eV per atom on average, and a compound carries its elements' errors in proportion.", "A label such as S1 counts that element's sites, in the structure's order.", "Our list of phases has no other structure of this formula, so none was compared.", "Without a U, the gap in r²SCAN+rVV10 of a compound with moments on an open d shell can be several times too narrow.", "r²SCAN+rVV10 can choose the wrong magnetic order, or give one to a crystal that really has none."], "structure": {"cell": {"a": 12.637, "b": 12.204, "c": 6.786, "beta": 109.22}, "sites": [["Sr", "4e", 0, 0.1241, 0.25], ["Mn", "4e", 0, 0.7651, 0.25], ["Ge", "8f", 0.198, 0.4262, 0.2104], ["S", "8f", 0.1171, 0.0793, 0.6883], ["S", "8f", 0.1334, 0.2661, 0.081], ["S", "8f", 0.1324, 0.4345, 0.4862]], "relaxed_in": "r²SCAN+rVV10", "before_relaxation": {"source": "a calculated one from the Alexandria database", "space_group": "C2/c", "cell": {"a": 12.986, "b": 12.262, "c": 7.007, "beta": 111.62}, "sites": [["Sr", "4e", 0, 0.1319, 0.25], ["Mn", "4e", 0, 0.7781, 0.25], ["Ge", "8f", 0.2006, 0.4267, 0.194], ["S", "8f", 0.1138, 0.0754, 0.685], ["S", "8f", 0.1326, 0.2637, 0.0745], ["S", "8f", 0.1357, 0.4374, 0.4595]]}}, "values": {"formation_energy_eV_per_atom": -0.877, "energy_above_hull_meV_per_atom": 109, "cohesive_energy_eV_per_atom": 4.08, "band_gap_eV": 2.15, "gap_is_direct": false, "least_direct_gap_eV": 2.19, "density_g_per_cm3": 3.23, "volume_Å3_per_atom": 24.71, "magnetic_order": "antiferromagnetic", "kind_of_order_is_decided_in_this_method": true, "net_moment_μB_per_formula_unit": 0.0, "dimensions_of_bonding": 3, "is_polar": false, "nearest_neighbours_Å": {"Ge–S": 2.19, "Mn–S": 2.35, "Sr–S": 2.9}, "neighbours": {"Sr": "6 S (4 at 2.90 and 2 at 2.99 Å) [SrS₆ octahedron, angles 68 to 111°]", "Mn": "4 S (2 at 2.35 and 2 at 2.53 Å) [MnS₄, with angles of 83, 90, 104 and 161°]", "Ge": "4 S at 2.19 to 2.29 Å [GeS₄ tetrahedron, angles 100 to 113°]", "S1": "1 Ge at 2.21 Å, 1 Mn at 2.53 Å (Ge–S–Mn 126°) and 2 Sr at 2.90 and 2.99 Å", "S2": "1 Ge at 2.19 Å, 1 Mn at 2.35 Å (Ge–S–Mn 126°) and 1 Sr at 2.90 Å", "S3": "2 Ge at 2.25 and 2.29 Å (116° apart)"}, "shortest_distances_of_other_pairs_Å": {"Sr–Mn": 3.65, "Ge–Ge": 3.84}, "lowest_mixture_of_other_formulas": [{"formula": "Mn2GeS4", "space_group": "Pnma", "share_of_atoms": 0.35, "formation_energy_eV_per_atom": -0.819}, {"formula": "Sr2GeS4", "space_group": "P2_1/m", "share_of_atoms": 0.35, "formation_energy_eV_per_atom": -1.655, "structure_is_from": "the Materials Project"}, {"formula": "GeS2", "space_group": "I-42d", "share_of_atoms": 0.3, "formation_energy_eV_per_atom": -0.399, "structure_is_from": "the Materials Project"}], "energy_above_that_mixture_meV_per_atom": 109}, "notes_on_the_results": {"notes": ["Through its 6 S, Sr shares edges with 2 Sr and 3 Mn, and corners with 6 Ge. Through its 4 S, Mn shares edges with 3 Sr, and corners with 4 Ge. Through its 4 S, Ge shares corners with 3 Sr, 2 Mn and 2 Ge (Ge–S–Ge 116°).", "The formation energy is relative to fcc Sr (ferromagnetic in r²SCAN+rVV10, unlike the real metal; the moments lower that metal by about 8 meV per Sr atom), antiferromagnetic δ-Mn (lower in r²SCAN+rVV10 than its usual form), diamond Ge and orthorhombic S₈.", "The band gap is indirect, from the zone-boundary point k = (0, 1, 0) to Γ. The least direct gap lies at Γ. Here k is in the reciprocal axes of the conventional cell."], "on_the_method": {"known_error": "On compounds with a large volume per atom in our tests, it missed measured formation enthalpies by 0.06 eV per atom and volumes by 1.7% on average. Its competing phases and elements may have used any of our builds. Put on one zero, their energies agreed within 0.13 meV per atom in nine of ten, but about one magnetic run in fifty ended in another state."}}, "run_times": {"relaxation_and_ground_state": ["The learned potential PET-OMat, first guess at the structure, which DFT may not use (20 atoms): 11 s on 4 vCPUs (Intel Xeon).", "r²SCAN+rVV10 single point, 15 runs (spin-polarised): from 8 s (20 atoms, 24 k-points, light settings) to 24 s (20 atoms, 75 k-points) on 16 vCPUs (AMD EPYC), summing to 3.4 min.", "r²SCAN+rVV10 relaxation (20 atoms, 24 k-points, spin-polarised, 7 steps): 20 s on 16 vCPUs (AMD EPYC).", "r²SCAN+rVV10 single point with band energies, 3 runs (20 atoms, 75 k-points, spin-polarised): from 31 s (bands at 8 k-points) to 61 s (bands at 68 k-points) on 16 vCPUs (AMD EPYC), summing to 2.2 min.", "Together these used 95 vCPU-minutes."]}}